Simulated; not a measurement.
{"compound": "C12H27S3Sb", "formula": "C12H27S3Sb", "g_per_mol": 389.3, "smiles": "CC(C)(C)[S][Sb]([S]C(C)(C)C)[S]C(C)(C)C", "crystal": "The start is a measured structure (at 150 K, Castro et al., 2007, doi:10.1021/cm070405j; COD 4001366). Some of its sites were disordered, and only one of each was kept. As it's used here, it's in P6_3 and is made of molecules, with 2 C12H27S3Sb in a primitive cell.", "method": "Plane-wave PAW DFT in VASP 6.6.1, at 520 eV, without spin–orbit coupling. rev-vdW-DF2 relaxed the crystal, with its cell and in its starting symmetry unless a mode at Γ proved clearly unstable, and the free molecule. r²SCAN-D4, r²SCAN+rVV10 and, in all but the dearest crystals, PBE0-D4 are single points on those structures. The compound is taken to stay this crystal and to evaporate whole: melting, other crystal forms, the loss of a ligand and decomposition weren't calculated, so a value doesn't show that it can be sublimed. Each molecule is in a cube that keeps it over 9 Å from its images, with a dipole correction. The crystal's k-mesh is 2×2×2 for its energies, in a primitive cell of 9.4×10.4×10.4 Å. PBE0's exact exchange is cut off at 7 Å in both phases. No larger or smaller molecule was tried in the vapour. Every method shares rev-vdW-DF2's harmonic vibrations. The crystal has no thermal expansion or disorder, which overstates the entropy of sublimation and the pressure. The gas is ideal, with one conformer and any mirror image. Above its melting point the real pressure is the liquid's, which is lower. The vibrations come from finite differences, of 0.007 Å in the gas and 0.007 Å in the crystal, in a cell of 516 atoms at one k-point, with Phonopy and no dipole–dipole correction. Imaginary modes count as real, and none as under 8 cm⁻¹. By our own approximation, each group that can turn has a weak further spring, so that its entropy tends to a free rotor's and doesn't grow without limit.", "known_errors": ["In a check against measurements, rev-vdW-DF2 met our marks for enthalpies and temperatures, but missed our mark for changes between like compounds. They're mostly halides, carbonyls, cyclopentadienyls and β-diketonates, with no amide or alkoxide. Some vibrations, single points and gases' shapes were redone after its first scores.", "On 69 measured crystals the enthalpy's mean error was 13% in rev-vdW-DF2, 13% in r²SCAN-D4, 19% in r²SCAN+rVV10 and 11% in PBE0-D4, with biases of +8%, +3%, +17% and +3%. Part of that is the measurements', as two of one compound differ by 13% on average, in the 39 that have several. In rev-vdW-DF2 the change between 92 like pairs was off by 14 kJ/mol (81% of its mean size), with the right sign in 40 of the 53 changes of 10 kJ/mol or more.", "On 29, the kelvins at which a measured pressure is reached were off by 8%, 12%, 8% and 12%, in that order of methods, and the pressures by a mean 1.0, 1.6, 1.0 and 1.7 powers of ten. For the 16 metal-organics, hypothetical packings included, log10 of the calculated pressure over the measured one averaged +1.2, +1.9, +0.1 and +2.4, and 9 M(acac)3's entropies of sublimation were 12 to 20% too high, which r²SCAN+rVV10's high enthalpies offset.", "Hypothetical packings were off by 24% in 25 enthalpies and 15% in 6 temperatures, in rev-vdW-DF2. The worst temperature, ZrBr4's, was off by -44%.", "A second DFT program, our DFT code, repeated 44 early crystals' static energies on the same structures. It differed by a mean 1.5% in r²SCAN+rVV10, but was always lower in rev-vdW-DF2: by 4 to 7% for compounds with carbon, and by up to 18% for halides.", "In small crystals, 680 eV (six tested) or finer grids (five) moved the static energies by 0.6% at most. Another 3 Å on the least vacuum and the mesh's least repeat (eleven) moved them by up to 0.3%, or 2% in SbI3. A larger cell for the vibrations moved six crystals' entropies by up to 1.6%, and their lowest optical modes by up to 7%, but in 39 whose first cell had forces of over 0.04 eV/Å it moved the entropy by up to 6%, and in 17 of those a low mode by 10 to 58%. ", "For a random 30 early molecules of over 35 atoms, a longer search of the gas's shapes, from another seed, gained at most 0.6 kJ/mol (0.3% of the static energy). "], "spin": {"net_unpaired_electrons": "0", "about": "No other spin of the crystal's own molecule was calculated."}, "sublimation": [{"change": "C12H27S3Sb, crystal → C12H27S3Sb, gas", "static_energy_kJ_per_mol": {"rev-vdW-DF2": 130.9, "r²SCAN-D4": 110.3, "r²SCAN+rVV10": 124.8, "PBE0-D4": 114.4, "range": "20.6 kJ/mol, 17% of their mean size"}, "enthalpy_at_298_K_kJ_per_mol": {"rev-vdW-DF2": 127.3, "r²SCAN-D4": 106.7, "r²SCAN+rVV10": 121.2, "PBE0-D4": 110.8, "range": "20.6 kJ/mol, 18% of their mean size"}, "entropy_at_298_K_and_1_bar_J_per_mol_K": 245, "zero_point_change_kJ_per_mol": -1.9}], "vapour_pressure_over_the_crystal": {"°C": [25, 100, 150, 200], "log10_Pa": {"rev-vdW-DF2": [0.0], "r²SCAN-D4": [-0.9, 2.8, 4.6, 5.9], "r²SCAN+rVV10": [-3.4, 0.8, 2.8, 4.3], "PBE0-D4": [-1.6, 2.3, 4.1, 5.5]}, "K_at_which_it_is_133_Pa_(1_Torr)": {"rev-vdW-DF2": 426, "r²SCAN-D4": 356, "r²SCAN+rVV10": 405, "PBE0-D4": 370, "range": "70 K, 18% of their mean size"}}, "parts_of_the_first_static_energy_kJ_per_mol": {"parting_the_rigid_molecules_in_rev-vdW-DF2": 136.2, "their_relaxing_in_the_gas_in_rev-vdW-DF2": -5.3, "the_D4_term_of_r²SCAN-D4": 73.1, "the_D4_term_of_PBE0-D4": 121.9}, "in_rev-vdW-DF2": {"mean_bonds_Å": {"measured": {"Sb–S": 2.425}, "relaxed_crystal": {"Sb–S": 2.475}, "gas": {"Sb–S": 2.453}}, "crystal": {"density_g_per_cm3": 1.477, "short_contacts_between_molecules_Å": {"Sb···S": 3.83, "H···H": 2.15, "S···H": 2.95}, "lowest_optical_modes_at_Γ_cm-1": "38 38 46 49 49 50 54 54 55 55 64 69", "space_group": "P6_3", "hall_symbol": "P 6c", "cell_Å_and_degrees": [10.369, 10.369, 9.401, 90.0, 90.0, 120.0], "fractional_sites": "Sb 0.0000 0.0000 0.0492; S 0.8685 0.7773 0.8957; C 0.6051 0.5241 0.8834; C 0.7274 0.5904 0.1249; C 0.6029 0.7274 0.0263; C 0.6914 0.6497 0.9907; H 0.5860 0.5685 0.7842; H 0.4956 0.4418 0.9276; H 0.6666 0.4661 0.8568; H 0.7925 0.6806 0.2013; H 0.7914 0.5351 0.0984; H 0.6236 0.5085 0.1784; H 0.5808 0.7742 0.9304; H 0.6620 0.8181 0.1039; H 0.4949 0.6460 0.0743"}, "gas": {"C12H27S3Sb": {"search": "The learned potential OrbMol-v2 relaxed 32 shaken starts, with any groups turned, and no other isomer tried. DFT relaxed the shape that it has in the crystal's start, and the potential's lowest. They ended within 0.3 kJ/mol.", "dipole_D": 3.36, "symmetry_within_0.3_Å": {"symmetry_number": 3, "is_chiral": true}, "lowest_modes_cm-1": "21 21 25 33 33 37 74 74 86 119 121 121", "structure_Å": "Sb 0.222 0.254 0.174; S -1.876 0.868 -0.940; S 0.997 -1.115 -1.708; S -0.782 -1.653 1.345; C -2.794 2.918 -2.419; C -1.270 3.570 -0.532; C -0.325 2.504 -2.611; C 3.266 -2.367 -2.431; C 3.592 -0.142 -1.313; C 2.923 -2.156 0.048; C -1.856 -2.137 3.764; C 0.139 -0.612 3.775; C -2.092 0.230 2.960; C -1.516 2.557 -1.652; C 2.790 -1.446 -1.301; C -1.156 -0.976 3.046; H -2.989 2.198 -3.227; H -2.682 3.920 -2.867; H -3.668 2.937 -1.750; H -0.363 3.324 0.043; H -2.121 3.602 0.164; H -1.131 4.578 -0.961; H -0.476 1.743 -3.391; H 0.612 2.261 -2.085; H -0.193 3.487 -3.095; H 2.698 -3.309 -2.440; H 4.332 -2.606 -2.284; H 3.154 -1.883 -3.413; H 3.259 0.544 -0.517; H 3.489 0.375 -2.278; H 4.661 -0.356 -1.143; H 2.311 -3.069 0.079; H 2.603 -1.511 0.882; H 3.979 -2.429 0.222; H -2.789 -2.415 3.251; H -2.104 -1.833 4.795; H -1.207 -3.024 3.813; H 0.669 0.212 3.270; H 0.818 -1.475 3.828; H -0.088 -0.281 4.803; H -3.004 -0.012 2.396; H -1.610 1.087 2.462; H -2.379 0.552 3.977"}}}, "run_times": ["r²SCAN single point on a molecule, to choose its spin, in VASP (43 atoms): 66 s on 16 vCPUs (AMD EPYC).", "rev-vdW-DF2 relaxation of a crystal and its cell in VASP (86 atoms): 509 s on 16 vCPUs (AMD EPYC).", "rev-vdW-DF2 force constants of a crystal by finite differences in VASP, 11 runs (516 atoms): 3,373 to 8,894 s each on 32 vCPUs (AMD EPYC, Intel Xeon).", "phonons and free energies from the force constants, in Phonopy (86 atoms): 4 s on 4 vCPUs (AMD EPYC).", "single points on a crystal, up to r²SCAN+rVV10, in VASP (86 atoms): 333 s on 16 vCPUs (AMD EPYC).", "single points on a crystal, up to PBE0, in VASP (86 atoms): 2,420 s on 16 vCPUs (AMD EPYC).", "rev-vdW-DF2 single point on a molecule in its crystal's shape, in VASP (43 atoms): 160 s on 16 vCPUs (AMD EPYC).", "a search of a molecule's shapes, with the learned potential OrbMol-v2 (43 atoms): 54 s on 8 vCPUs (Intel Xeon).", "rev-vdW-DF2 relaxation of a molecule in VASP, 2 runs (43 atoms): 320 to 464 s each on 16 vCPUs (AMD EPYC).", "rev-vdW-DF2 force constants of a molecule by finite differences in VASP, 3 runs (43 atoms): 1,532 to 2,103 s each on 16 vCPUs (AMD EPYC, Intel Xeon).", "single points on a molecule, up to r²SCAN+rVV10, in VASP (43 atoms): 348 s on 16 vCPUs (AMD EPYC).", "single points on a molecule, up to PBE0, in VASP (43 atoms): 399 s on 16 vCPUs (AMD EPYC)."]}